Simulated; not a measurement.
{"material": "monolayer TiS₃ on NbS₂", "family": "contacts to monolayer semiconductors", "design": {"channel": "TiS3", "contact": "NbS2", "face": null}, "system": "monolayer TiS₃ on NbS₂", "channel": "TiS₃", "contact": "NbS₂", "contact_structure": "2H", "contact_face": "(0001)", "method": "One unstrained sheet on a slab of the contact, relaxed in r²SCAN+rVV10 by our DFT code, with 0.1 eV of Gaussian smearing, from a structure that the learned potential PET-MAD had chosen and relaxed. The free sheet's HSE06 band edges, with spin–orbit shifts from r²SCAN in VASP, are placed by the electrostatic potential at the sheet's innermost atoms. The values are the cells' weighted mean.", "check_against_measurements": {"summary": "Against published spectra of 18 monolayers on clean conductors (such as those of Bruix et al.), hole barriers were 0.20 eV off (root mean square, and 0.64 at worst), and the change from one channel to another 0.13 eV off, while three monolayer transistors' electron barriers (Xing et al. and Liu et al.) were 0.16 to 0.63 eV under the calculated ones. The change from one contact to another is much less sure: in those spectra it was 0.23 eV off, no better than predicting no change (0.20), and in devices, mostly of thicker flakes that were calculated as one sheet, it was 0.34 eV off against 0.42, a gain that rests on one laboratory's series, with only 5 of 14 large calculated changes measured at half their size or more. One more measured contact gave no result, as its relaxation didn't settle. A later comparison, with one spectrum each of MoSSe, WSSe, PtTe₂, phosphorene, arsenene and PbI₂ (such as that of Sakano et al.), was worse: their hole barriers were 0.38 eV off (0.73 for phosphorene), and a change of channel 0.41 eV, against 0.73 for predicting none. Beyond those, only the dichalcogenides of Mo and W, PtSe₂, InSe and GaSe were compared. The other properties, the metallic compounds and most of the other contacts weren't.", "properties": {"electron barrier": {"bar": "missed, with an error of 0.23 eV in a change of contact in spectra, against 0.20 for predicting no change, though it met the bar in devices and, over all the spectra, for a change of channel", "least_change_taken_as_resolved": "0.45 eV"}, "hole barrier": {"bar": "missed, with an error of 0.23 eV in a change of contact in spectra, against 0.20 for predicting no change, though it met the bar in devices and, over all the spectra, for a change of channel", "least_change_taken_as_resolved": "0.45 eV"}}, "failed": {"a barrier's change between two contacts, against spectra": "an error in a change of 0.23 eV, against a bar of 0.40 and 0.20 for predicting no change, though it beat that against devices"}}, "limits": "This is an ideal, clean and static contact to an undoped sheet, unlike a metal that is evaporated straight onto one. The free sheet's edges are moved rigidly, which leaves out the contact's screening of the gap and the mixing of their states. Barriers read from transistors can be far lower. Only pure Fe, Co and Ni have spin, and no charge density wave is looked for, though a contact's free top layer can relax into one. The sheet can shift one thin slab's work function by up to about 0.3 eV.", "definitions": "The electron barrier is the sheet's conduction edge less the Fermi level, and the hole barrier the Fermi level less its valence edge. The spacing is between the two facing planes of atoms. The work of separation parts the two without letting either relax.", "free_sheet": {"structure": "ZrSe₃ type", "lattice_A": [3.401, 5.006], "ionisation_energy_eV": 5.817, "electron_affinity_eV": 4.702}, "values": {"electron_barrier_eV": 0.943, "hole_barrier_eV": 0.172, "work_function_of_slab_underside_eV": 6.243, "vacuum_level_change_on_adding_sheet_eV": -0.596, "rigid_work_of_separation_J_per_m2": 0.311, "spacing_between_outer_planes_A": 3.285}, "cells": [{"contact_thickness": "2 layers", "contact_strains": [0.0341, -0.0407], "area_A2": 153.23, "weight": 1, "values": {"electron_barrier_eV": 0.943, "hole_barrier_eV": 0.172, "work_function_of_slab_underside_eV": 6.243, "vacuum_level_change_on_adding_sheet_eV": -0.596, "rigid_work_of_separation_J_per_m2": 0.311, "spacing_between_outer_planes_A": 3.285}, "largest_force_eV_per_A": 0.036, "structure_from_learned_potential": {"cell_A": [[10.203, 5.006, 0.0], [-10.203, 10.012, 0.0], [0.0, 0.0, 32.405]], "symbols": ["Ti", "Ti", "S", "S", "S", "S", "S", "S", "Ti", "Ti", "S", "S", "S", "S", "S", "S", "Ti", "Ti", "S", "S", "S", "S", "S", "S", "Ti", "Ti", "S", "S", "S", "S", "S", "S", "Ti", "Ti", "S", "S", "S", "S", "S", "S", "Ti", "Ti", "S", "S", "S", "S", "S", "S", "Ti", "Ti", "S", "S", "S", "S", "S", "S", "Ti", "Ti", "S", "S", "S", "S", "S", "S", "Ti", "Ti", "S", "S", "S", "S", "S", "S", "S", "S", "S", "S", "S", "S", "S", "S", "S", "S", "S", "S", "S", "S", "S", "S", "Nb", "Nb", "Nb", "Nb", "Nb", "Nb", "Nb", "Nb", "Nb", "Nb", "Nb", "Nb", "Nb", "Nb", "Nb", "Nb", "S", "S", "S", "S", "S", "S", "S", "S", "S", "S", "S", "S", "S", "S", "S", "S", "S", "S", "S", "S", "S", "S", "S", "S", "S", "S", "S", "S", "S", "S", "S", "S", "Nb", "Nb", "Nb", "Nb", "Nb", "Nb", "Nb", "Nb", "Nb", "Nb", "Nb", "Nb", "Nb", "Nb", "Nb", "Nb", "S", "S", "S", "S", "S", "S", "S", "S", "S", "S", "S", "S", "S", "S", "S", "S"], "positions_A": [[-6.544, 10.368, 23.895], [-4.845, 12.873, 21.212], [-6.545, 11.852, 19.714], [-4.848, 11.382, 25.4], [-6.543, 13.88, 19.7], [-4.839, 14.355, 25.386], [-6.542, 12.871, 22.98], [-4.841, 10.369, 22.131], [-3.134, 5.361, 23.894], [-1.436, 7.871, 21.228], [-3.154, 6.86, 19.728], [-1.436, 6.371, 25.397], [-3.124, 8.888, 19.741], [-1.439, 9.349, 25.403], [-3.137, 7.865, 22.996], [-1.436, 5.366, 22.123], [-3.141, 10.368, 23.9], [-1.446, 12.872, 21.22], [-3.152, 11.849, 19.724], [-1.444, 11.38, 25.404], [-3.14, 13.878, 19.707], [-1.442, 14.356, 25.389], [-3.144, 12.87, 22.986], [-1.438, 10.37, 22.135], [0.259, 0.356, 23.888], [1.961, 2.862, 21.207], [0.263, 1.847, 19.705], [1.953, 1.37, 25.395], [0.261, 3.876, 19.705], [1.968, 4.341, 25.387], [0.264, 2.859, 22.978], [1.962, 0.356, 22.124], [0.266, 5.361, 23.887], [1.967, 7.871, 21.22], [0.253, 6.862, 19.72], [1.963, 6.372, 25.391], [0.278, 8.891, 19.737], [1.967, 9.347, 25.402], [0.268, 7.866, 22.992], [1.965, 5.365, 22.116], [0.263, 10.367, 23.902], [1.957, 12.872, 21.228], [0.244, 11.85, 19.733], [1.961, 11.379, 25.405], [0.266, 13.879, 19.722], [1.958, 14.357, 25.395], [0.258, 12.87, 22.992], [1.964, 10.37, 22.135], [3.665, 5.362, 23.883], [5.368, 7.87, 21.212], [3.66, 6.863, 19.708], [5.36, 6.374, 25.389], [3.676, 8.892, 19.725], [5.371, 9.346, 25.397], [3.67, 7.866, 22.985], [5.365, 5.364, 22.114], [3.667, 10.367, 23.9], [5.362, 12.874, 21.23], [3.643, 11.854, 19.735], [5.366, 11.377, 25.402], [3.672, 13.882, 19.733], [5.36, 14.357, 25.4], [3.662, 12.87, 22.996], [5.366, 10.372, 22.13], [7.063, 5.362, 23.884], [8.766, 7.869, 21.208], [7.065, 6.86, 19.701], [8.758, 6.375, 25.39], [7.07, 8.89, 19.716], [8.773, 9.346, 25.391], [7.069, 7.866, 22.98], [8.764, 5.363, 22.117], [-0.023, -0.081, 16.331], [5.089, 2.416, 16.34], [1.895, 2.729, 16.339], [-1.298, 3.042, 16.337], [6.994, 5.235, 16.33], [3.809, 5.542, 16.327], [0.623, 5.85, 16.326], [-2.562, 6.162, 16.324], [-5.748, 6.476, 16.329], [5.712, 8.359, 16.336], [2.521, 8.672, 16.336], [-0.67, 8.984, 16.334], [-3.856, 9.3, 16.331], [-7.041, 9.616, 16.33], [1.268, 11.797, 16.335], [-1.923, 12.112, 16.34], [0.195, 1.873, 14.773], [5.298, 4.368, 14.768], [2.11, 4.68, 14.765], [-1.078, 4.992, 14.762], [7.207, 7.19, 14.772], [4.016, 7.502, 14.771], [0.827, 7.813, 14.771], [-2.362, 8.125, 14.769], [-5.549, 8.438, 14.77], [-4.266, 5.306, 14.764], [2.749, 10.627, 14.769], [-0.44, 10.942, 14.774], [-3.629, 11.258, 14.775], [3.385, 1.56, 14.775], [-8.736, 8.75, 14.772], [8.484, 4.056, 14.772], [-0.019, -0.084, 13.216], [5.086, 2.416, 13.216], [1.896, 2.728, 13.214], [-1.294, 3.04, 13.213], [6.999, 5.235, 13.214], [3.811, 5.548, 13.212], [0.623, 5.86, 13.21], [-2.567, 6.173, 13.209], [-5.756, 6.486, 13.211], [5.719, 8.36, 13.213], [2.529, 8.675, 13.214], [-0.659, 8.99, 13.215], [-3.848, 9.304, 13.215], [-7.036, 9.617, 13.216], [1.259, 11.804, 13.215], [-1.929, 12.116, 13.218], [8.715, 6.153, 10.122], [3.614, 3.65, 10.122], [0.425, 3.963, 10.122], [-2.763, 4.276, 10.122], [5.527, 6.466, 10.122], [2.338, 6.779, 10.122], [-0.85, 7.092, 10.122], [-4.039, 7.405, 10.122], [-7.227, 7.718, 10.122], [4.251, 9.595, 10.122], [1.063, 9.908, 10.122], [-2.126, 10.22, 10.122], [-5.314, 10.533, 10.122], [1.7, 0.834, 10.122], [-0.213, 13.036, 10.122], [6.802, 3.337, 10.122], [0.213, 1.982, 8.564], [5.314, 4.484, 8.564], [2.126, 4.797, 8.564], [-1.063, 5.11, 8.564], [7.227, 7.3, 8.564], [4.039, 7.613, 8.564], [0.85, 7.926, 8.564], [-2.338, 8.239, 8.564], [-5.527, 8.552, 8.564], [-4.251, 5.423, 8.564], [2.763, 10.742, 8.564], [-0.425, 11.055, 8.564], [-3.614, 11.368, 8.564], [3.401, 1.669, 8.564], [-8.715, 8.865, 8.564], [8.503, 4.172, 8.564], [8.715, 6.153, 7.0], [3.614, 3.65, 7.0], [0.425, 3.963, 7.0], [-2.763, 4.276, 7.0], [5.527, 6.466, 7.0], [2.338, 6.779, 7.0], [-0.85, 7.092, 7.0], [-4.039, 7.405, 7.0], [-7.227, 7.718, 7.0], [4.251, 9.595, 7.0], [1.063, 9.908, 7.0], [-2.126, 10.22, 7.0], [-5.314, 10.533, 7.0], [1.7, 0.834, 7.0], [-0.213, 13.036, 7.0], [6.802, 3.337, 7.0]]}, "structure_after_dft": {"cell_A": [[10.203, 5.006, 0.0], [-10.203, 10.012, 0.0], [0.0, 0.0, 32.405]], "symbols": ["Ti", "Ti", "S", "S", "S", "S", "S", "S", "Ti", "Ti", "S", "S", "S", "S", "S", "S", "Ti", "Ti", "S", "S", "S", "S", "S", "S", "Ti", "Ti", "S", "S", "S", "S", "S", "S", "Ti", "Ti", "S", "S", "S", "S", "S", "S", "Ti", "Ti", "S", "S", "S", "S", "S", "S", "Ti", "Ti", "S", "S", "S", "S", "S", "S", "Ti", "Ti", "S", "S", "S", "S", "S", "S", "Ti", "Ti", "S", "S", "S", "S", "S", "S", "S", "S", "S", "S", "S", "S", "S", "S", "S", "S", "S", "S", "S", "S", "S", "S", "Nb", "Nb", "Nb", "Nb", "Nb", "Nb", "Nb", "Nb", "Nb", "Nb", "Nb", "Nb", "Nb", "Nb", "Nb", "Nb", "S", "S", "S", "S", "S", "S", "S", "S", "S", "S", "S", "S", "S", "S", "S", "S", "S", "S", "S", "S", "S", "S", "S", "S", "S", "S", "S", "S", "S", "S", "S", "S", "Nb", "Nb", "Nb", "Nb", "Nb", "Nb", "Nb", "Nb", "Nb", "Nb", "Nb", "Nb", "Nb", "Nb", "Nb", "Nb", "S", "S", "S", "S", "S", "S", "S", "S", "S", "S", "S", "S", "S", "S", "S", "S"], "positions_A": [[-6.537, 10.362, 23.777], [-4.837, 12.86, 21.099], [-6.554, 11.836, 19.601], [-4.842, 11.382, 25.281], [-6.514, 13.87, 19.583], [-4.828, 14.348, 25.262], [-6.537, 12.863, 22.868], [-4.834, 10.359, 22.015], [-3.126, 5.352, 23.777], [-1.426, 7.859, 21.126], [-3.171, 6.846, 19.631], [-1.424, 6.367, 25.274], [-3.089, 8.878, 19.642], [-1.431, 9.344, 25.288], [-3.128, 7.857, 22.896], [-1.428, 5.355, 22.004], [-3.134, 10.361, 23.785], [-1.437, 12.86, 21.112], [-3.161, 11.832, 19.618], [-1.436, 11.379, 25.287], [-3.109, 13.866, 19.596], [-1.433, 14.351, 25.266], [-3.139, 12.862, 22.877], [-1.431, 10.36, 22.022], [0.266, 0.35, 23.767], [1.97, 2.85, 21.091], [0.254, 1.834, 19.588], [1.959, 1.37, 25.272], [0.29, 3.868, 19.586], [1.98, 4.333, 25.264], [0.271, 2.851, 22.864], [1.969, 0.347, 22.004], [0.275, 5.352, 23.767], [1.977, 7.86, 21.114], [0.237, 6.852, 19.617], [1.974, 6.368, 25.266], [0.31, 8.884, 19.632], [1.976, 9.34, 25.287], [0.278, 7.857, 22.889], [1.972, 5.354, 21.994], [0.27, 10.36, 23.789], [1.966, 12.862, 21.125], [0.233, 11.835, 19.633], [1.971, 11.376, 25.288], [0.299, 13.868, 19.616], [1.964, 14.353, 25.274], [0.262, 12.862, 22.889], [1.971, 10.36, 22.022], [3.673, 5.353, 23.761], [5.379, 7.859, 21.1], [3.648, 6.853, 19.6], [5.369, 6.371, 25.262], [3.706, 8.886, 19.618], [5.382, 9.338, 25.281], [3.68, 7.857, 22.878], [5.372, 5.354, 21.99], [3.674, 10.358, 23.785], [5.37, 12.863, 21.13], [3.629, 11.841, 19.641], [5.377, 11.373, 25.283], [3.709, 13.873, 19.63], [5.367, 14.352, 25.283], [3.668, 12.863, 22.896], [5.374, 10.36, 22.015], [7.07, 5.355, 23.761], [8.776, 7.858, 21.09], [7.054, 6.849, 19.586], [8.764, 6.374, 25.264], [7.098, 8.883, 19.599], [8.784, 9.337, 25.272], [7.078, 7.857, 22.868], [8.771, 5.354, 21.994], [-0.008, -0.098, 16.328], [5.111, 2.372, 16.353], [1.908, 2.688, 16.335], [-1.284, 3.005, 16.367], [7.001, 5.188, 16.295], [3.834, 5.51, 16.314], [0.636, 5.814, 16.316], [-2.532, 6.119, 16.316], [-5.743, 6.444, 16.339], [5.728, 8.308, 16.314], [2.528, 8.641, 16.358], [-0.66, 8.945, 16.293], [-3.85, 9.28, 16.341], [-7.038, 9.574, 16.285], [1.295, 11.756, 16.332], [-1.92, 12.087, 16.346], [0.19, 1.852, 14.77], [5.284, 4.284, 14.759], [2.128, 4.639, 14.763], [-1.063, 4.905, 14.765], [7.273, 7.154, 14.768], [3.997, 7.479, 14.768], [0.893, 7.762, 14.763], [-2.397, 8.081, 14.764], [-5.488, 8.37, 14.761], [-4.27, 5.296, 14.771], [2.77, 10.555, 14.771], [-0.437, 10.957, 14.772], [-3.614, 11.209, 14.773], [3.417, 1.554, 14.77], [-8.779, 8.684, 14.759], [8.542, 3.998, 14.76], [-0.002, -0.093, 13.204], [5.111, 2.366, 13.199], [1.908, 2.687, 13.219], [-1.281, 3.008, 13.187], [7.004, 5.193, 13.234], [3.834, 5.52, 13.218], [0.631, 5.821, 13.218], [-2.537, 6.125, 13.224], [-5.748, 6.444, 13.206], [5.734, 8.316, 13.241], [2.537, 8.651, 13.192], [-0.652, 8.953, 13.251], [-3.84, 9.288, 13.2], [-7.028, 9.576, 13.247], [1.291, 11.75, 13.215], [-1.924, 12.081, 13.206], [8.715, 6.153, 10.289], [3.614, 3.65, 10.289], [0.425, 3.963, 10.289], [-2.763, 4.276, 10.289], [5.527, 6.466, 10.289], [2.338, 6.779, 10.289], [-0.85, 7.092, 10.289], [-4.039, 7.405, 10.289], [-7.227, 7.718, 10.289], [4.251, 9.595, 10.289], [1.063, 9.908, 10.289], [-2.126, 10.22, 10.289], [-5.314, 10.533, 10.289], [1.7, 0.834, 10.289], [-0.213, 13.036, 10.289], [6.802, 3.337, 10.289], [0.213, 1.982, 8.735], [5.314, 4.484, 8.735], [2.126, 4.797, 8.735], [-1.063, 5.11, 8.735], [7.227, 7.3, 8.735], [4.039, 7.613, 8.735], [0.85, 7.926, 8.735], [-2.338, 8.239, 8.735], [-5.527, 8.552, 8.735], [-4.251, 5.423, 8.735], [2.763, 10.742, 8.735], [-0.425, 11.055, 8.735], [-3.614, 11.368, 8.735], [3.401, 1.669, 8.735], [-8.715, 8.865, 8.735], [8.503, 4.172, 8.735], [8.715, 6.153, 7.171], [3.614, 3.65, 7.171], [0.425, 3.963, 7.171], [-2.763, 4.276, 7.171], [5.527, 6.466, 7.171], [2.338, 6.779, 7.171], [-0.85, 7.092, 7.171], [-4.039, 7.405, 7.171], [-7.227, 7.718, 7.171], [4.251, 9.595, 7.171], [1.063, 9.908, 7.171], [-2.126, 10.22, 7.171], [-5.314, 10.533, 7.171], [1.7, 0.834, 7.171], [-0.213, 13.036, 7.171], [6.802, 3.337, 7.171]]}}], "notes_on_the_results": {"notes": ["in the slab's own method the sheet's valence edge lies at +0.05 eV from the Fermi level, so with 0.1 eV of smearing holes enter that band and hold the Fermi level there; the hole barrier uses HSE06's edge with its spin–orbit shift, which lies at −0.23 eV from that one"]}, "run_times": ["starting structure from the learned potential PET-MAD (168 atoms): 65 s on 16 vCPUs (Intel Xeon).", "r²SCAN+rVV10 relaxation in our DFT code (168 atoms): 4,053 s on 60 vCPUs (AMD EPYC).", "r²SCAN+rVV10 single point in our DFT code (168 atoms): 181 s on 60 vCPUs (AMD EPYC).", "r²SCAN+rVV10 single points on the whole and its two parts in our DFT code (168 atoms): 242 s on 60 vCPUs (AMD EPYC)."]}